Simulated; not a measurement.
{"formula": "Na4LiReO6", "space_group": "C2/m", "property": "band gap", "method": {"name": "HSE06, without phonons or spin–orbit coupling, but for the values that name the coupling", "program": "dft", "known_error": "In our tests on 25 oxides of early transition metals to which it gave 2 to 4 eV, HSE06 missed the measured gap, mostly an edge of absorption, by 0.4 eV on average, and was usually too wide."}, "notes": ["The change that spin–orbit coupling makes to the gap is from HSE06 made self-consistent with it.", "Coordinates of k are in the reciprocal axes of the conventional cell."], "values": {"band_gap_eV": 3.58, "gap_type": "direct", "valence_top_at": "zone-boundary point k = (0.5, 0.5, −0.5)", "conduction_bottom_at": "zone-boundary point k = (0.5, 0.5, −0.5)", "least_direct_gap_eV": 3.58, "band_gap_with_spin_orbit_eV": 3.51, "least_direct_gap_with_spin_orbit_eV": 3.51}, "structure": {"cell": {"a": 5.62, "b": 9.626, "c": 5.554, "beta": 115.5}, "sites": [["Na", "4g", 0, 0.3227, 0], ["Na", "4h", 0, 0.1668, 0.5], ["Li", "2a", 0, 0, 0], ["Re", "2d", 0, 0.5, 0.5], ["O", "4i", 0.3058, 0, 0.6999], ["O", "8j", 0.2284, 0.3626, 0.7301]], "relaxed_in": "r²SCAN", "starting_structure": "a calculated one from the Open Quantum Materials Database"}, "ground_state": {"method": "r²SCAN", "program": "dft", "energy_above_hull_meV_per_atom": 14, "band_gap_eV": 2.58, "band_gap_with_spin_orbit_eV": 2.5, "magnetic_order": "none"}, "notes_on_the_results": {"notes": ["The valence bands are as high at a point near k = (0.43, 0.03, −0.53), to within 0.01 eV."]}, "run_times": {"this_property": ["HSE06 single point with band energies, 2 runs (12 atoms): 9 s (3×3×3 k-mesh, bands at 2 k-points) and 30 s (4×4×4 k-mesh, bands at 1 k-point) on 16 vCPUs (Intel Xeon).", "HSE06+SOC single point with band energies (12 atoms, 3×3×3 k-mesh, bands at 2 k-points): 75 s on 16 vCPUs (Intel Xeon).", "Together these used 30 vCPU-minutes."]}}